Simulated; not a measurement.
{"formula": "CuAlSeS", "space_group": "I2_12_12_1", "property": "lattice thermal conductivity", "of": {"temperature_K": 600}, "method": {"name": "the phonons' Boltzmann equation with three-phonon, four-phonon and isotope scattering, and wave-like tunnelling between branches, on forces from r²SCAN", "program": "The DFT code, phono3py 4.13 and FourPhonon 1.3, with our own scripts for the force constants", "known_error": "In our test of r²SCAN near 300 K on 7 crystals with such strongly damped phonons, it was typically a factor of 1.4 from the measured value, and mostly too low."}, "notes": ["Se and S are ordered here on sites with like surroundings, over which a real sample may mix them at random. The conductivity is the ordered model's. Scattering by disorder is left out, so the disordered alloy's may be several times lower, above all where it mixes unlike masses.", "The conductivity is a mean over directions, for the perfect lattice as it is at 0 K, whether or not that survives to this temperature.", "The force constants were fitted to the forces in 178 randomly displaced supercells, with Born charges found by perturbation theory with r²SCAN.", "The strongest bonds set the cubic forces' share, which says little of a loosely held atom.", "The carriers' medians are weighted by the heat that each mode carries, and that of the free path needn't be the product of the other two. These medians follow whichever modes still carry the heat, so more scattering can raise them.", "Branches are counted from the lowest at each wavevector.", "The phonons' mesh has 1,210 wavevectors, and a listed mode's share of the heat is that of all its equivalent wavevectors together. The modes nearest Γ also stand for the longer waves that the mesh misses, so their shares, and those of the lowest frequencies, depend on the mesh. The four-phonon rates are sampled at random, so the lifetime and share of a mode that is scattered mostly that way can be far off.", "Tunnelling between branches is in the conductivity, and is left out of the shares of the heat and of the medians.", "The grains' walls are taken to scatter every phonon. The values by axis within one grain have the bulk crystal's tunnelling.", "Wavevectors q are in the reciprocal axes of the conventional cell.", "The remaining notes are on the crystal's structure and ground state.", "r²SCAN puts Cu's and Ag's filled d levels too high, so such a compound's gap is typically 0.6 to 1.1 eV too narrow, and can close."], "caution": "Some of these results are doubtful; see the notes after them.", "values": {"conductivity_W_per_m_K": 2.3, "conductivity_by_axis_W_per_m_K": {"a": 2.4, "b": 2.3, "c": 2.4}, "isotopically_pure_conductivity_W_per_m_K": 2.3, "conductivity_in_100_nm_grains_W_per_m_K": 1.4, "conductivity_by_axis_within_one_100_nm_grain_W_per_m_K": {"a": 1.5, "b": 1.4, "c": 1.4}, "frequency_below_which_heat_is_carried_in_100_nm_grains_cm-1": {"50%": 44, "90%": 117}, "percent_of_heat_by_the_lowest_three_branches_in_100_nm_grains": 84, "lattice_thermal_diffusivity_mm2_per_s": 1.2, "isochoric_heat_capacity_MJ_per_m3_K": 2.02, "heat_carriers": {"median_free_path_nm": 60, "median_speed_km_per_s": 2.6, "median_lifetime_ps": 21, "percent_of_heat_capacity_that_carries_half_the_heat": 0.3}, "frequency_below_which_heat_is_carried_cm-1": {"50%": 34, "90%": 69}, "percent_of_heat_by_frequency_cm-1": {"0 to 20": 21, "20 to 40": 39, "40 to 60": 26, "60 to 80": 5, "80 to 100": 2, "100 to 120": 1, "120 to 140": 1, "over 140": 5}, "percent_of_heat_by_branch": {"1": 40, "2": 36, "3": 15, "4": 1, "5": 1, "6": 0, "7 to 24": 7}, "modes_that_carry_the_most_heat": [{"branch": 2, "at": "q = (1/11, 0, 0)", "equivalent_wavevectors": 2, "frequency_cm-1": 18, "speed_km_per_s": 3.2, "lifetime_ps": 110, "percent_of_heat": 4.1}, {"branch": 2, "at": "q = (0, 1/11, 0)", "equivalent_wavevectors": 2, "frequency_cm-1": 19, "speed_km_per_s": 3.1, "lifetime_ps": 110, "percent_of_heat": 3.6}, {"branch": 2, "at": "q = (0, 0, 1/5)", "equivalent_wavevectors": 2, "frequency_cm-1": 20, "speed_km_per_s": 3.1, "lifetime_ps": 82, "percent_of_heat": 3.3}, {"branch": 1, "at": "q = (1/11, 1/11, 1/5)", "equivalent_wavevectors": 8, "frequency_cm-1": 25, "speed_km_per_s": 2.3, "lifetime_ps": 50, "percent_of_heat": 3.1}, {"branch": 1, "at": "q = (1/11, 0, 1/5)", "equivalent_wavevectors": 4, "frequency_cm-1": 18, "speed_km_per_s": 2.2, "lifetime_ps": 89, "percent_of_heat": 2.8}, {"branch": 1, "at": "q = (1/11, 0, 0)", "equivalent_wavevectors": 2, "frequency_cm-1": 18, "speed_km_per_s": 3.1, "lifetime_ps": 74, "percent_of_heat": 2.5}, {"branch": 3, "at": "q = (0, 0, 1/5)", "equivalent_wavevectors": 2, "frequency_cm-1": 32, "speed_km_per_s": 4.9, "lifetime_ps": 25, "percent_of_heat": 2.5}, {"branch": 2, "at": "q = (1/11, 1/11, 1/5)", "equivalent_wavevectors": 8, "frequency_cm-1": 25, "speed_km_per_s": 2.3, "lifetime_ps": 40, "percent_of_heat": 2.5}], "heat_capacity_weighted_anharmonic_linewidth_percent_of_frequency": 6.4, "cubic_forces_at_classical_thermal_displacements_percent_of_harmonic": 28, "four_phonon_percent_of_heat_carrying_phonons_scattering": 23, "tunnelling_percent_of_conductivity": 8}, "structure": {"cell": {"a": 5.447, "b": 5.436, "c": 10.765}, "sites": [["Cu", "4c", 0, 0.25, 0.1395], ["Al", "4c", 0, 0.25, 0.6297], ["Se", "4b", 0.25, 0.4978, 0], ["S", "4a", 0.2614, 0, 0.25]], "relaxed_in": "r²SCAN", "starting_structure": "a calculated one from the Materials Project"}, "ground_state": {"method": "r²SCAN", "program": "dft", "energy_above_hull_meV_per_atom": 9, "magnetic_order": "none"}, "notes_on_the_results": {"notes": ["The conductivity would be 30% higher without four-phonon scattering, and unchanged in the relaxation-time approximation.", "Our own correction for the longest sound waves, which phono3py's mesh samples poorly, gives 17% of the conductivity.", "Tunnelling isn't calculated again for the mean values without four-phonon scattering, with one isotope of each element and in grains, but is held at 0.19 W/(m K).", "By the fitted force constants, the lowest optical mode at Γ is 66 cm⁻¹, with 68% of its kinetic energy on Cu and 19% on Se; and the lowest mode of the waves that double the cell, at the zone-boundary point q = (0, 0, 1), is 58 cm⁻¹, with 61% of its kinetic energy on Cu and 36% on Se.", "At 600 K its phonons are strongly damped. Heat then also shifts their frequencies, which is left out, and can change the value by a third or more.", "A separate calculation of its harmonic spectrum, by frozen waves, found no imaginary mode at its own wavevectors."]}, "run_times": {"this_property": ["Drawing of randomly displaced supercells: 1 s on 4 vCPUs (AMD EPYC).", "r²SCAN single point, 78 runs: from 8 s (40 atoms, 9 k-points) to 23 s (40 atoms, 12 k-points) on 16 vCPUs, summing to 16 min.", "r²SCAN single point, 104 runs: from 10 s (24 atoms, 12 k-points) to 33 s (40 atoms, 2×2×2 k-mesh) on 4 vCPUs (AMD EPYC), summing to 40 min.", "r²SCAN DFPT permittivity and Born charges with their ground state (8 atoms, 96 k-points, further k-points of its own for the field's response): 18 s on 16 vCPUs (AMD EPYC).", "phono3py and FourPhonon, phonon Boltzmann transport with three-phonon scattering and randomly sampled four-phonon processes, after a fit of force constants to given forces (8 atoms, 1,210 three-phonon q-points): 4.5 min on 16 vCPUs (AMD EPYC).", "Together these used 8.1 vCPU-hours."]}}